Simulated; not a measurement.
{"formula": "Ca4IrO6", "space_group": "R-3c", "property": "dielectric response", "method": {"name": "PBEsol+U (U = 2.5 eV on Ir) perturbation theory, at 0 K, in its magnetic order and averaged over that order's domains", "program": "dft", "known_error": "In our tests of PBEsol on magnetic insulators, nearly all with a U, the electronic permittivity was typically 17% above the measured one (17 crystals, whose mean errors ran from 5 to 40%), and the static one typically 15% off, mostly too high, and at worst by about 43% (19, many measured at room temperature), but no tested crystal had a moment on a 4d or 5d metal."}, "notes": ["HSE06, or a U, can also open a gap in a crystal that is really a metal, and an insulator's response then doesn't apply to it.", "The indices and the reflectance, at normal incidence, hold well below the gap and above the vibrations, and the polarisability is by Clausius and Mossotti's relation. A single permittivity is a mean over directions, and the single index and the reflectance follow from the mean electronic permittivity. The principal indices are listed lowest first, and the birefringence is their spread.", "Tensors have x along a and y in the plane of a and b, and a Born tensor is that of the atom at its site's listed position, with a row for each direction of the field. An element's sites are numbered in the structure's order.", "The listed frequencies are harmonic, at Γ and transverse, with each degenerate set given once. Stability away from Γ wasn't calculated.", "The remaining notes are on the crystal's structure and ground state.", "The ground state's two gaps alone don't show whether spin–orbit coupling has inverted the bands.", "Without a U, r²SCAN can turn an insulating oxide or halide with moments into a metal.", "The magnetic orders were compared without spin–orbit coupling, which is strong on Ir, and can change which is lowest.", "r²SCAN can give a metal moments that are too large, or that the real one lacks, and can choose the wrong order."], "caution": "Some of these results are doubtful; see the notes after them.", "values": {"static_permittivity": 19.2, "electronic_permittivity": 7.82, "ionic_permittivity": 11.4, "refractive_index": 2.8, "principal_refractive_indices": [2.565, 2.905, 2.905], "birefringence": 0.341, "reflectance_below_the_gap": 0.224, "electronic_polarisability_Å3_per_formula_unit": 22.8, "static_permittivity_tensor": [[20.7, 0, 0], [0, 20.7, 0], [0, 0, 16.4]], "electronic_permittivity_tensor": [[8.44, 0, 0], [0, 8.44, 0], [0, 0, 6.58]], "born_charges_e": [{"site": "Ca1", "mean": 2.36, "tensor": [[1.58, 0, 0], [0, 1.58, 0], [0, 0, 3.92]]}, {"site": "Ca2", "mean": 2.62, "tensor": [[2.54, 0, 0], [0, 2.94, 0.49], [0, 0.37, 2.39]]}, {"site": "Ir", "mean": 2.8, "tensor": [[2.94, -0.17, 0], [0.17, 2.94, 0], [0, 0, 2.54]]}, {"site": "O", "mean": -2.17, "tensor": [[-1.77, 0.41, -0.32], [0.31, -2.48, 0.81], [-0.31, 0.69, -2.27]]}], "infrared_active_frequencies_cm-1": [120, 153, 155, 175, 176, 232, 248, 259, 293, 311, 327, 374, 394, 413, 501, 506, 559], "permittivity_that_each_adds": [0.35, 2.48, 0.78, 1.04, 0.6, 2.38, 0.0, 0.0, 0.32, 0.24, 0.2, 0.02, 1.25, 0.25, 0.41, 0.7, 0.4], "other_optical_frequencies_cm-1": [116, 155, 157, 159, 170, 185, 205, 212, 220, 229, 239, 264, 296, 307, 316, 334, 366, 404, 427, 457, 544, 547, 590, 592, 639], "highest_polar_longitudinal_frequency_cm-1": 598}, "structure": {"cell": {"a": 9.328, "c": 11.144}, "sites": [["Ca", "6a", 0, 0, 0.25], ["Ca", "18e", 0.3615, 0, 0.25], ["Ir", "6b", 0, 0, 0], ["O", "36f", 0.0321, 0.1918, 0.3959]], "relaxed_in": "r²SCAN", "starting_structure": "a measured one from the Crystallography Open Database"}, "ground_state": {"method": "r²SCAN", "program": "dft", "energy_above_hull_meV_per_atom": 30, "magnetic_order": "ferromagnetic", "kind_of_order_is_decided_in_this_method": false}, "notes_on_the_results": {"notes": ["Perturbation theory here doesn't take r²SCAN with spin, so the crystal was relaxed again in PBEsol+U, with a U of 2.5 eV on Ir. These results are for that crystal, and the structure that is given is the one from which it began. The new cell is 1.6% smaller, and its gap on the k-mesh is 0.26 eV.", "Of the 11.4 that the ions add to the mean permittivity, 2.48 comes from the vibration at 153 cm⁻¹ (kinetic energy 74% Ca, 15% Ir and 11% O), 2.38 from that at 232 cm⁻¹ (85% Ca and 14% O) and 1.25 from that at 394 cm⁻¹ (72% O and 23% Ca). The lowest vibration that adds 0.1 or more is at 120 cm⁻¹ (74% Ir and 19% O), and adds 0.35. The polar vibrations' mean frequency, weighted by what each adds and taken over inverse squares, is 201 cm⁻¹.", "The lowest optical vibration's kinetic energy is 71% Ca and 29% O, and the highest one's 100% O.", "The crystal has no gap in r²SCAN, and a separate run found one of 1.31 eV in HSE06. That gap is without spin–orbit coupling, which could narrow or close it.", "Spin–orbit coupling may invert the bands, and these values, which leave it out, could then be far off.", "With so narrow a gap the electronic permittivity can be far off.", "The structure's symmetry forbids piezoelectricity.", "A separate calculation in HSE06, on the structure that is given, gave a mean electronic permittivity of 4.33. HSE06 was usually the nearer to measurement in our tests on magnets, so this record's electronic permittivity and indices may be too high by more than its known error says. But with so narrow a gap HSE06's can be far off too.", "The remaining notes are on the crystal's structure and ground state.", "The magnetic order is undecided, since the lowest states are too close to rank with confidence.", "A distortion to a lower symmetry strains the crystal by up to 1.0% and shifts atoms by up to 0.03 Å, which is averaged out in the structure that is given."]}, "run_times": {"this_property": ["PBEsol+U single point, 10 runs (22 atoms, spin-polarised): from 10 s (16 k-points, light settings) to 42 s (32 k-points) on 4 vCPUs (AMD EPYC), summing to 3.7 min.", "PBEsol+U single point (22 atoms, 128 k-points, spin-polarised): 42 s on 16 vCPUs (Intel Xeon).", "PBEsol+U search for the lowest filling of the orbitals, 2 runs (22 atoms, 12 k-points, spin-polarised, light settings): 8 to 89 s each on 4 vCPUs (AMD EPYC).", "PBEsol+U relaxation, 2 runs (22 atoms, spin-polarised): 60 s (128 k-points, 2 steps) and 3.8 min (96 k-points, 13 steps) on 16 vCPUs (Intel Xeon).", "PBEsol+U single point with band energies, 4 runs (22 atoms, 128 k-points, spin-polarised): from 16 s (bands at 20 k-points) to 40 s (bands at 136 k-points) on 16 vCPUs (AMD EPYC), summing to 1.8 min.", "PBEsol+U DFPT Γ-point phonons, permittivity and Born charges with their ground state (22 atoms, 128 k-points, spin-polarised): 49 min on 32 vCPUs (Intel Xeon).", "Together these used 28 vCPU-hours."]}}